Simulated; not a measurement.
{"formula": "Sr2CuZn4Si3", "space_group": "P-4m2", "property": "optical response and colour of a metal", "method": {"name": "r²SCAN", "program": "dft", "known_error": "In our tests on 21 metals, its reflectance near 633 nm missed the measured one by 4 percentage points in the median, but by 19 to 28 in copper, TiN and AuAl₂, and in an earlier test by 38 in VN."}, "notes": ["The spectrum is that of independent particles, without local fields or spin–orbit coupling. The free electrons' damping isn't calculated, but taken as 0.1 eV. The transitions between bands are smeared by 0.1 eV, and their lifetimes, which would smooth peaks and dips, are left out.", "A reflectance is a flat surface's at normal incidence, and the colour is that of its mirror reflection in daylight. They and ε are means over polarisations. The film is free-standing and has that mean ε, and the sunlight is AM1.5G. The sphere is far smaller than the wavelength, and a value for a range is a mean over photon energy. The dip is the lowest clear local minimum from 390 to 750 nm, and its place is only rough.", "The lowest plasmon is taken as the first energy at which ε₁ rises through zero with an ε₂ under 2, or under 5 if that zero is sharp. The strongest peak of energy loss can lie far higher. Over 8 eV ε₁ often grazes zero, so the plasmon can be many eV wide, and another zero could have counted. Its energy hasn't been tested against measurement."], "values": {"unscreened_plasma_energy_of_free_electrons_eV": 4.22, "least_unscreened_plasma_energy_over_polarisations_eV": 2.91, "polarisation_of_plasmon_and_onset": "across c", "lowest_plasmon_eV": 13.37, "interband_onset_eV": null, "reflectance_percent": {"450 nm": 51, "550 nm": 49, "633 nm": 45, "650 nm": 44}, "permittivity_at_633_nm": {"ε1": 9.9, "ε2": 16}, "dip_in_reflectance": {"wavelength_nm": 740, "reflectance_percent": 39}, "interband_ε2": {"0.5 eV": 27, "0.75 eV": 18, "1 eV": 20, "1.25 eV": 17, "1.5 eV": 13, "2 eV": 17, "3 eV": 16, "5 eV": 7.8}, "colour_CIELAB": {"L*": 75, "a*": -2, "b*": -2, "C*": 3}, "sunlight_absorbed_by_an_opaque_piece_percent": 48, "daylight_through_a_10_nm_film_percent": 23, "width_of_hyperbolic_range_eV": 0.06, "absorption_of_a_small_sphere_in_water_um2_per_um3": {"400 to 700 nm": 12, "700 to 1350 nm": 8.2}, "mean_interband_ε2_from_800_to_2500_nm": 18}, "structure": {"cell": {"a": 4.201, "c": 10.588}, "sites": [["Sr", "2g", 0, 0.5, 0.2501], ["Cu", "1a", 0, 0, 0], ["Zn", "1c", 0.5, 0.5, 0.5], ["Zn", "1d", 0, 0, 0.5], ["Zn", "2g", 0, 0.5, 0.8714], ["Si", "1b", 0.5, 0.5, 0], ["Si", "2g", 0, 0.5, 0.6353]], "relaxed_in": "r²SCAN", "starting_structure": "a calculated one from the Alexandria database"}, "ground_state": {"method": "r²SCAN", "program": "dft", "energy_above_hull_meV_per_atom": 69, "magnetic_order": "none"}, "notes_on_the_results": {"notes": ["The free electrons' plasma energy is 4.22 eV (4.7 across c and 2.9 along c). The plasmon is given for light polarised across c, where the crystal conducts best. That polarisation's ε₁ first rises through zero at 1.45 eV, but with an ε₂ of 10 that is too damped to count as a plasmon. The lowest zero that is sharp, or has little loss, is the plasmon at 13.37 eV.", "Up to 8 eV, the mean ε₂ of the transitions between bands has a local peak of 19 at 2.2 eV. For light polarised across c, the ε₂ of the transitions between bands is already over 1 at 0.3 eV, the lowest energy that is looked at, so no onset is given. A clear window, in which it stays under 1 just above the plasmon, is looked for only where the plasmon lies under 5 eV.", "At 633 nm, depending on the polarisation, it reflects 42% across c and 50% along c, a contrast of 8 points.", "Between 0.5 and 5 eV, a small sphere of it in water absorbs with its most prominent peak at 1.42 eV, where its cross-section for each volume is 11 μm² per μm³ and ε is −0.77 + 10i for the polarisation that absorbs most. By 5 eV that cross-section has risen further, to 68. The sphere's plasmon needs ε₁ near −3.5 and a small ε₂.", "From 0.68 eV to 0.74 eV the crystal is hyperbolic: ε₁ is negative for one polarisation and positive for another, and in both larger in size than ε₂. The loss matters least at 0.70 eV, where ε is −41 + 25i across c and 20 + 20i along c. Its lower end is set by the positive ε₁, and just beyond it ε is 19 + 19i along c. Its upper end is set by the positive ε₁, and just beyond it ε is 22 + 22i along c."]}, "run_times": {"this_property": ["r²SCAN single point with independent-particle optics (10 atoms, 300 k-points, 75-point k-mesh for the optics, 116 bands, k·p interpolation between the k-points): 63 s on 4 vCPUs (AMD EPYC)."]}}